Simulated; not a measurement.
{"property": "XPS core-level shifts at a defect", "host": "orthorhombic Si₂N₂O", "formula": "Si2N2O", "space_group": "Cmc2_1", "defect": "F on a site of O", "symbol": "F_O(-1)", "charge": -1, "series": ["Core-level shifts of F in orthorhombic Si₂N₂O", "Core-level shifts of the host's atoms around a guest on a site of O in orthorhombic Si₂N₂O"], "method": "Every value is calculated by DFT, and not measured, in the plane-wave PAW program VASP 6.6.1. The cell has 160 sites, on a lattice from r²SCAN in our DFT code, with one mean-value k-point, a cutoff of 410 eV and the PAW files F, N, O and Si_GW. The start is the lowest state of this charge in an earlier search of many sites, shapes and spins, in r²SCAN and HSE06. Its relaxation is in the meta-GGA r²SCAN, as a closed shell. That state's bonds, charges and core levels are used to choose at most three atoms, within 5.5 Å of the defect. On that structure, r²SCAN, the screened hybrid HSE06 and the GGA PBEsol give each one's binding energy as the difference of two total energies (ΔSCF), without and with a whole core hole. Its electron leaves the cell, the valence electrons relax, and the atoms and the other core electrons are held. The hole has no spin, and there is no spin–orbit coupling. Such an energy holds a constant of the PAW file, so only its shift is given, from a reference in the same supercell. Our own code aligns each cell with the perfect one by its far atoms' core levels, and takes out the potential of a charged defect's images, as Kumagai and Oba's point charges (Phys. Rev. B 89, 195205) in the crystal's calculated static permittivity. Bader charges are from critic2, with the smooth valence density summed in the whole density's basins, so they can differ from all-electron ones. The warm-ups start from neutral atoms' density, which in a charged cell draws a harmless warning from VASP's mixer (BRMIX).", "definitions": "A positive shift is to a higher binding energy. It's that between two peaks of one sample, with one Fermi level, in the limit of few defects. A defect that moves the Fermi level also moves all the peaks together, which isn't counted. A charged defect's own potential is counted, with no screening by free carriers or by a nearby defect of the other sign. The initial-state part is from the Kohn–Sham core level in the ground state, and the screening part is the rest, which is negative where the electrons screen the hole better than at the reference. The final state is the one that an SCF with a closed shell reached, and there are no satellites, widths or intensities. Few atoms lie beside a dilute defect, so a shift doesn't show that its peak could be seen. A small v is a vacancy.", "lab_check": "This method missed its lab check, whose mark was a mean miss of 25%. On 36 shifts of a host's atom with one or two known bonds changed, r²SCAN's mean miss was 0.63 eV, or 56% of the measured shifts' mean size (59% in HSE06 and 52% in PBEsol). Of the 34 that were measured at 0.3 eV or more, it gave 33 the right sign and 1 almost no shift, but it gave the smaller shift of Si–H in silicon the wrong sign. All are lines of O, C, Si, Ge or As, so no metal's line was checked, and none was measured at a lone defect in a bulk crystal. They are of the same bond at a surface, at an interface or in a film, where its strain, screening and charge differ. Our shift was too large in 13 of the 14 where our defect was charged (mostly O–H), and too small in 15 of the 22 where it was neutral. On 6 shifts between two forms of a guest, mostly in heavily doped or implanted samples, r²SCAN's mean miss was 2.55 eV (89%), with every sign right. Most of that miss is from two shifts in SiO₂ between forms of opposite charge, which it made about 2.5 times too large.", "known_error": "In our tests in r²SCAN, a cell about twice as large moved 35 shifts at 16 charged defects by a mean 0.02 eV (1.5% of their mean size) and at most 0.08, and 12 shifts at 6 neutral ones by a mean 0.04 eV (6%) and at most 0.15, at a deep defect in silicon. A cutoff of 600 eV with harder PAW files for the light elements moved 20 shifts by a mean 0.01 eV (0.7%). Like atoms' core levels in the perfect cells differ by up to 0.04 eV, and mostly by under 0.01, so a shift of under 0.1 eV means little. Searching 61 defects again, with three times the random moves, found a lower state at 7 of their 183 stable charges (4%).", "notes": ["In our tests on a few gas molecules, the frozen core of this PAW file for Si made Si 2p shifts about 10% larger than all-electron ΔSCF's in PySCF with bonds to F or Cl, and about 20% with bonds to O."], "lines": [{"line": "F 1s", "atom": "F1", "which": "the defect's own F", "neighbours_in_r²SCAN": "1 Si at 1.77 Å", "Bader_charge_in_r²SCAN_e": -0.89, "against": "the line of F_O(+1) in the same crystal", "shift_eV": {"r²SCAN": -5.83, "HSE06": -5.89, "PBEsol": -5.59}, "agreement_between_methods": "The three methods agree on the sign. They span 0.30 eV, or 5% of their mean size.", "parts_in_r²SCAN_eV": {"initial_state": -5.42, "screening": -0.41}, "alignment_and_images_included_in_r²SCAN_eV": -1.07, "reference_sites_in_r²SCAN": [{"neighbours": "2 Si at 1.79 Å", "Bader_charge_e": -0.92}]}, {"line": "Si 2p", "atom": "Si2", "which": "the Si whose bonds the defect changes most, or one of several such, which is on or near a site of its own, 1.2 Å from the nearest part of the defect", "neighbours_in_r²SCAN": "1 F at 1.77 Å, 3 N at 1.79 to 1.94 Å and 1 Si at 2.46 Å", "Bader_charge_in_r²SCAN_e": 2.54, "against": "the line of Si in the perfect crystal", "shift_eV": {"r²SCAN": -1.21, "HSE06": -1.15, "PBEsol": -1.14}, "agreement_between_methods": "The three methods agree on the sign. They span 0.07 eV, or 6% of their mean size.", "parts_in_r²SCAN_eV": {"initial_state": -0.68, "screening": -0.53}, "alignment_and_images_included_in_r²SCAN_eV": -0.52, "reference_sites_in_r²SCAN": [{"neighbours": "1 O at 1.63 Å and 3 N at 1.72 to 1.73 Å", "Bader_charge_e": 3.13}]}, {"line": "N 1s", "atom": "N6", "which": "of the N at and around the defect, the one with the largest initial-state shift, which is on or near a site of its own, 2.6 Å from the nearest part of the defect", "neighbours_in_r²SCAN": "3 Si at 1.70 to 1.94 Å", "Bader_charge_in_r²SCAN_e": -2.27, "against": "the line of N in the perfect crystal", "shift_eV": {"r²SCAN": -1.39, "HSE06": -1.39, "PBEsol": -1.34}, "agreement_between_methods": "The three methods agree on the sign. They span 0.05 eV, or 4% of their mean size.", "parts_in_r²SCAN_eV": {"initial_state": -1.08, "screening": -0.31}, "alignment_and_images_included_in_r²SCAN_eV": -0.5, "reference_sites_in_r²SCAN": [{"neighbours": "3 Si at 1.72 to 1.73 Å", "Bader_charge_e": -2.31}]}], "structure_in_r²SCAN": {"shape": "One F lies between the sites, with 1 Si at 1.77 Å. A 2-fold site of O is empty, 1.58 Å from the F. Of the host's other atoms, these have drawn together: Si–Si from 3.14 to 2.46 Å.", "largest_force_eV_per_Å": 0.02, "triplet_above_the_closed_shell_at_this_structure_and_k_point_eV": 3.86, "nearest_and_most_shifted_atoms": {"columns": "atom, x, y and z (Å from the defect's middle), Bader charge (e), and initial-state shift (eV; F 1s, N 1s, O 1s and Si 2p) from its own site in the perfect crystal, or for one of the defect's own atoms from its reference", "rows": ["F1 -0.156 0.669 -0.392 -0.89 -5.42", "Si2 -0.999 -0.814 0.079 +2.54 -0.68", "Si3 1.452 -1.054 0.159 +2.16 -0.94", "N4 -2.224 0.220 0.905 -2.28 -0.97", "N5 2.459 0.217 0.902 -2.29 -0.57", "N6 -1.682 -2.451 0.860 -2.27 -1.08", "O7 0.135 2.606 -2.114 -1.63 -0.72", "N8 -1.674 -1.123 -1.551 -2.29 -0.90", "N9 -2.399 1.625 -1.556 -2.30 -0.68", "N10 2.015 -1.155 -1.518 -2.29 -0.60", "N11 2.082 -2.531 0.910 -2.31 -0.73", "Si12 -2.669 1.704 0.147 +3.12 -0.65", "N13 -1.809 3.003 0.896 -2.31 -0.60", "N14 2.612 1.600 -1.540 -2.31 -0.58", "Si15 -1.450 2.852 -2.295 +3.13 -0.59", "Si16 -2.679 0.074 -2.269 +3.12 -0.59", "Si17 -1.395 -2.637 2.528 +3.12 -0.81", "Si18 -1.398 -2.644 -2.283 +3.12 -0.74"]}, "references": {"F_O(+1)": "One F lies on a 2-fold site of O, with 2 Si at 1.79 Å."}, "primitive_cell_Å": ["0.0000 0.0000 4.8559", "4.4423 2.7505 0.0000", "-4.4423 2.7505 0.0000"], "supercell_matrix": [[-2, 2, 1], [-2, -2, -1], [0, -2, 1]], "nearest_image_Å": 13.5}, "run_times": ["r²SCAN relaxation in VASP, with core levels and a triplet's single point, 2 runs (160 atoms): 799 to 1,400 s each on 16 vCPUs (AMD EPYC).", "r²SCAN relaxation of the perfect cell in VASP, with core levels (160 atoms): 292 s on 16 vCPUs (AMD EPYC).", "r²SCAN single point in VASP, and its Bader charges in critic2, 3 runs (160 atoms): 212 to 421 s each on 16 vCPUs (AMD EPYC).", "r²SCAN single points without a core hole and with each, in VASP, from a semilocal warm-up, 4 runs (160 atoms): 512 to 745 s each on 16 vCPUs (AMD EPYC).", "HSE06 single point without a core hole, in VASP, from a semilocal warm-up, 3 runs (160 atoms): 818 to 838 s each on 16 vCPUs (AMD EPYC).", "HSE06 single point with a core hole, in VASP, from a semilocal warm-up, 6 runs (160 atoms): 663 to 1,132 s each on 16 vCPUs (AMD EPYC, Intel Xeon).", "PBEsol single points without a core hole and with each, in VASP, from a semilocal warm-up, 4 runs (160 atoms): 149 to 387 s each on 16 vCPUs (AMD EPYC).", "PBEsol single point without a core hole, in VASP, from a semilocal warm-up (160 atoms): 70 s on 16 vCPUs (AMD EPYC)."]}